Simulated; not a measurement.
{"formula": "TlBa2Cu2CmO7", "space_group": "Pmm2", "property": "Bader charges", "method": {"name": "r²SCAN+U (U = 3 eV on Cu), with Bader's analysis of the density", "program": "our DFT code", "known_error": "In our tests on over 100 crystals, our DFT code's and VASP's mean charges of an element differed by 0.01 e in the median, and by about 0.3 e at most, in perchlorates, where our DFT code's match a calculation with all the electrons."}, "notes": ["A Bader charge is not an oxidation state: in a salt it's usually smaller, and in an alloy it also counts how the atoms share the space.", "Our own script averages the atoms' charges, and gives any maximum of the density on a bond between two like atoms of a non-metal or metalloid to those atoms.", "The values leave out spin–orbit coupling.", "The remaining notes are on the crystal's structure and ground state.", "Nearly all the compounds of Cm from which the hull is built are copies of like elements' compounds, so a missing competing phase is likelier than usual.", "The ground state's band edges weren't searched for again with spin–orbit coupling, so its gap with that may be too wide. The ground state's two gaps alone don't show whether spin–orbit coupling has inverted the bands.", "In our tests on ten oxides and oxychlorides of divalent Cu, the gap in r²SCAN with a U missed measured ones by 0.4 eV on average, and was from 1.0 too narrow to 0.4 too wide.", "With spin–orbit coupling a gap in r²SCAN+U is usually too narrow, unless the bands are inverted, so it needn't be nearer the real one than the gap without.", "r²SCAN+U can choose the wrong magnetic order, or give one to a crystal that really has none.", "Where Cu is beyond divalent, the gap and the moments can be false: r²SCAN with a U gave both to LaCuO₃, whose films are paramagnetic metals (Wang et al., arXiv:2504.07369, 2025)."], "structure": {"cell": {"a": 3.89, "b": 12.58, "c": 3.915}, "sites": [["Tl", "1a", 0, 0, 0], ["Ba", "2h", 0.5, 0.2061, 0.44], ["Cu", "2g", 0, 0.365, 0.9399], ["Cm", "1d", 0.5, 0.5, 0.4404], ["O", "1c", 0.5, 0, 0.3278], ["O", "2g", 0, 0.1658, 0.923], ["O", "2g", 0, 0.3799, 0.4399], ["O", "2h", 0.5, 0.3806, 0.9413]], "relaxed_in": "r²SCAN+U (U = 3 eV on Cu)", "starting_structure": "a guess, made by putting other elements into another crystal's structure, with its cell estimated from like compounds, by learned potentials and a fit to DFT's volumes"}, "values": {"mean_charges_e": {"Tl": 1.36, "Ba": 1.56, "Cu": 1.09, "Cm": 2.11, "O": -1.25}, "mean_basin_volumes_Å3": {"Tl": 19.7, "Ba": 22.2, "Cu": 10.1, "Cm": 15.9, "O": 13.0}}, "ground_state": {"method": "r²SCAN+U", "program": "our DFT code", "energy_above_hull_meV_per_atom": 0, "magnetic_order": "antiferromagnetic"}, "run_times": {"this_property": ["Our DFT code, r²SCAN+U single point with Bader charges (26 atoms, 100 k-points, spin-polarised): 2.1 min on 16 vCPUs (Intel Xeon)."]}}